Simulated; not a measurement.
{"title": "Sb(CH₃)₃(g) → Sb(CH₃)₂* + CH₃*, at the two atoms of one dimer (bare Ga and bare As) on GaAs(001)-c(4×4)α", "sort": "dissociative adsorption", "process": "epitaxy on GaAs from the vapour, or its doping, pretreatment or contamination", "equation": "Sb(CH₃)₃(g) → Sb(CH₃)₂* + CH₃*", "surface": "GaAs(001)-c(4×4)α: blocks of three Ga–As dimers on a whole layer of As. It is clean. The site is the two atoms of one dimer (Ga and As), which are bare. That dimer is the middle one of its block. In the equation, * marks a group on the surface.", "molecules": ["trimethylantimony"], "series": [{"series": "dissociative adsorption, as the face changes (reaction: Sb(CH₃)₃(g) → Sb(CH₃)₂* + CH₃*; crystal: GaAs; cover of the other sites: none)", "what_changes": "the face", "here": "(001)-c(4×4)α, at the two atoms of one dimer (bare Ga and bare As)"}, {"series": "dissociative adsorption, as the reaction changes (crystal: GaAs; face: (001)-c(4×4)α; cover of the other sites: none; at the two atoms of one dimer (bare Ga and bare As))", "what_changes": "the reaction", "here": "Sb(CH₃)₃(g) → Sb(CH₃)₂* + CH₃*"}], "method": {"slab": "The slab has 8 atomic layers, and was built at the bulk's r²SCAN+rVV10 lattice constants. Its lowest two layers are held, as is the underside's ending of H on three dangling bonds in four. The top's reconstruction and cover were chosen, and weren't tested against others. For this record DFT relaxed all but the 28 held atoms of the slab's 74 (Ga₂₇As₃₅H₁₂), in a periodic cell of 11.30 by 11.30 Å at 90° (1.28 nm²) that is 27.5 Å high.", "dft": "Plane-wave PAW DFT in our DFT code, with a cutoff of 510 eV (around which the plane waves fade out), a 2×2 mesh of k-points shifted from Γ by 0.5 and 0.5 of a step, Gaussian smearing of 0.02 eV and a dipole correction. Each gas is one molecule in a box, at the same cutoff. Structures were converged on r²SCAN+rVV10's own forces, to 0.03 eV/Å unless a doubt says otherwise, by our optimiser, in which a learned potential only chooses the next point. Each energy is then a single point with a search for lower electronic states, magnetic ones included. The values in HSE06-D3(BJ), rev-vdW-DF2 and RPBE are such single points on r²SCAN+rVV10's structures, and not those methods' own minima or saddles. RPBE has no dispersion term, so can put a state that dispersion binds, as it does a large adsorbed molecule, far too high.", "search": "Paths were searched with the potential PET-MAD (PET-MAD-S 1.6, learned from r²SCAN without spin), with D3(BJ) added. From 2 choices of reacting atoms it relaxed 134 poses with the bonds half made, tried to climb from 28 of them to saddles, and drove the bonds from 10 other starts, and found 30 paths, repeats included. The choices were of these sorts: Sb(CH₃)₂ goes to the Ga atom and CH₃ to the As atom; Sb(CH₃)₂ goes to the As atom and CH₃ to the Ga atom. 3 of the lowest paths were then tried in DFT. The record gives one that runs downhill from the gas if there is one, and otherwise the lowest, preferring those without side reactions. Each saddle has a negative curvature in DFT, and was followed down on both sides. A lower path, or another reaction altogether, may exist. Any barrier between the gas and the path's start wasn't searched for in DFT.", "zero_point_terms": "They are harmonic, from the vibrations of 19 atoms at and around the reacting bonds, with all the others held. Each is for r²SCAN+rVV10's own states, and needn't suit a method whose value is between others.", "warnings": "The optimiser's points go through the program's interface for dynamics, which can warn of a trajectory's energy whenever the search jumps to an unrelated structure. A real change of electronic state at a given structure shows against its single point, and is then listed as a doubt."}, "known_errors": ["This sort of step missed our check against measurements. Against 3 measured activation energies of hydrides' and HCl's sticking on Si(001) and Ge(001), with zero-point terms added and the lowest of our mechanisms for each, r²SCAN+rVV10 was off by 0.33 eV on average (98% of their mean size), and too low in each. On the same structures the error was 0.26 eV (77%) in HSE06-D3(BJ), 0.21 eV (62%) in rev-vdW-DF2, 0.19 eV (57%) in RPBE. An apparent activation energy of sticking is only a rough measure of the saddle's energy from the gas.", "In 94 random steps of this kind, a second search with two to four times the tries found a path more than 0.1 eV lower, or one with no barrier, in 6, where barriers averaged 1.0 eV. Six slower ones hadn't ended, and neither search can find a mechanism that wasn't among its routes.", "On our structures, mostly of non-metals, VASP's single points repeated 133 of r²SCAN+rVV10's barriers to 0.008 eV on average (1% of their mean size), and 159 reaction energies to 0.012 eV (1%). A finer k-mesh moved such values by under 0.01 eV on average (under 1%), and by 0.17 eV at most.", "Energies are electronic ones, extrapolated to no smearing, with no zero-point, thermal or entropy terms and no spin–orbit coupling. They hold for this slab and coverage, and the slab's size wasn't varied for this case."], "doubts": ["Some of these results are doubtful; see the notes after them."], "reacting_bonds": {"site_and_mechanism": "Sb(CH₃)₂ goes to the Ga atom and CH₃ to the As atom", "bonds_to_form": ["Sb75–Ga4", "C76–As6"], "bonds_to_break": ["Sb75–C76"]}, "outcome": "One saddle was found on the path.", "values": [{"quantity": "barrier", "definition": "The energy of the saddle less that of the path's start.", "eV": {"r²SCAN+rVV10": 2.22, "HSE06-D3(BJ)": 2.59, "rev-vdW-DF2": 2.15, "RPBE": 2.15}, "agreement": "The slab's 3 methods with dispersion span 0.44 eV, or 20% of r²SCAN+rVV10's value.", "zero_point_term_to_add_eV": {"r²SCAN+rVV10": -0.17}}, {"quantity": "saddle's energy from the gas", "definition": "The energy of the saddle less that of the reactants apart. It's negative where the saddle lies below the gas's level.", "eV": {"r²SCAN+rVV10": 1.03, "HSE06-D3(BJ)": 1.11, "rev-vdW-DF2": 1.19, "RPBE": 1.83}, "agreement": "The slab's 3 methods with dispersion agree on the sign, and span 0.16 eV, or 16% of r²SCAN+rVV10's value. RPBE, without dispersion, has the same sign as r²SCAN+rVV10.", "zero_point_term_to_add_eV": {"r²SCAN+rVV10": -0.12}}, {"quantity": "reverse barrier", "definition": "The energy of the saddle less that of the path's end.", "eV": {"r²SCAN+rVV10": 2.16, "HSE06-D3(BJ)": 2.54, "rev-vdW-DF2": 2.14, "RPBE": 2.03}, "agreement": "The slab's 3 methods with dispersion span 0.40 eV, or 19% of r²SCAN+rVV10's value.", "zero_point_term_to_add_eV": {"r²SCAN+rVV10": -0.18}}, {"quantity": "adsorption energy", "definition": "The energy of the path's start less that of the reactants apart. It's negative where the gas binds, before it reacts. Only places near the reacting sites were searched.", "eV": {"r²SCAN+rVV10": -1.19, "HSE06-D3(BJ)": -1.47, "rev-vdW-DF2": -0.96, "RPBE": -0.32}, "agreement": "The slab's 3 methods with dispersion agree on the sign, and span 0.51 eV, or 43% of r²SCAN+rVV10's value. RPBE, without dispersion, has the same sign as r²SCAN+rVV10.", "zero_point_term_to_add_eV": {"r²SCAN+rVV10": 0.05}}, {"quantity": "reaction energy", "definition": "The energy of the path's end less that of the reactants apart. It's negative where the step releases energy. The product is the minimum in which this path ends, and may not be the lowest.", "eV": {"r²SCAN+rVV10": -1.13, "HSE06-D3(BJ)": -1.43, "rev-vdW-DF2": -0.94, "RPBE": -0.2}, "agreement": "The slab's 3 methods with dispersion agree on the sign, and span 0.49 eV, or 43% of r²SCAN+rVV10's value. RPBE, without dispersion, has the same sign as r²SCAN+rVV10.", "zero_point_term_to_add_eV": {"r²SCAN+rVV10": 0.05}}, {"quantity": "reaction energy to the lowest product found", "definition": "The same equation's energy, to the lowest product of a separate search over sites and conformers, which a learned potential proposed and DFT relaxed. No path to that product was calculated. This case's series take this value. Its route or site, before it relaxed: Sb(CH₃)₂ goes to the As atom and CH₃ to the Ga atom. In it Ga4 is bonded to C76, As10, As11 and As6; As6 is bonded to As12, As14, Ga4 and Sb75; Sb75 is bonded to C80, C84 and As6; C76 is bonded to H78, H79, H77 and Ga4.", "eV": {"r²SCAN+rVV10": -1.22, "HSE06-D3(BJ)": -1.53, "rev-vdW-DF2": -1.02, "RPBE": -0.27}, "agreement": "The slab's 3 methods with dispersion agree on the sign, and span 0.51 eV, or 42% of r²SCAN+rVV10's value. RPBE, without dispersion, has the same sign as r²SCAN+rVV10."}], "rate_constants": {"about": "log₁₀ of rates in s⁻¹ over one saddle at one site, by harmonic transition-state theory. Each takes its method's energies, and r²SCAN+rVV10's quantum vibrations of the atoms that the zero-point terms cover, with those under 50 cm⁻¹ raised to that. The spread is that of the methods with dispersion. It isn't the whole error, since tunnelling, other paths, anharmonic motion and the other atoms' entropy are left out. None is given where a barrier is too low for the theory, or from a molecule that the method binds by under 3kT. They haven't been checked against measurements, and aren't rates of growth or etching.", "tables": [{"of": "From the gas over the saddle. It's for a free site and an ideal gas at 1 Torr, and holds while adsorbed molecules mostly desorb again. None is given where they would mostly fill the site.", "rates": [{"celsius": 400, "log10_per_second": {"r²SCAN+rVV10": -4.3, "HSE06-D3(BJ)": -4.9, "rev-vdW-DF2": -5.6, "RPBE": -10.3}, "spread_in_decades": 1.3}, {"celsius": 550, "log10_per_second": {"r²SCAN+rVV10": -2.8, "HSE06-D3(BJ)": -3.3, "rev-vdW-DF2": -3.8, "RPBE": -7.7}, "spread_in_decades": 1.0}, {"celsius": 700, "log10_per_second": {"r²SCAN+rVV10": -1.7, "HSE06-D3(BJ)": -2.1, "rev-vdW-DF2": -2.6, "RPBE": -5.9}, "spread_in_decades": 0.9}]}, {"of": "From the path's start over the saddle. The molecule can desorb instead, so this doesn't rank gases by how readily they react.", "rates": [{"celsius": 400, "log10_per_second": {"r²SCAN+rVV10": -0.7, "HSE06-D3(BJ)": -3.4, "rev-vdW-DF2": -0.2, "RPBE": -0.2}, "spread_in_decades": 3.2}, {"celsius": 550, "log10_per_second": {"r²SCAN+rVV10": 2.3, "HSE06-D3(BJ)": 0.0, "rev-vdW-DF2": 2.7, "RPBE": 2.7}, "spread_in_decades": 2.7}, {"celsius": 700, "log10_per_second": {"r²SCAN+rVV10": 4.3, "HSE06-D3(BJ)": 2.4, "rev-vdW-DF2": 4.7, "RPBE": 4.7}, "spread_in_decades": 2.3}]}, {"of": "Backwards from the path's end over the saddle.", "rates": [{"celsius": 400, "log10_per_second": {"r²SCAN+rVV10": 0.0, "HSE06-D3(BJ)": -2.8, "rev-vdW-DF2": 0.2, "RPBE": 1.0}, "spread_in_decades": 3.0}, {"celsius": 550, "log10_per_second": {"r²SCAN+rVV10": 2.9, "HSE06-D3(BJ)": 0.6, "rev-vdW-DF2": 3.1, "RPBE": 3.7}, "spread_in_decades": 2.5}, {"celsius": 700, "log10_per_second": {"r²SCAN+rVV10": 4.9, "HSE06-D3(BJ)": 3.0, "rev-vdW-DF2": 5.0, "RPBE": 5.6}, "spread_in_decades": 2.0}]}]}, "notes": ["Where two minima follow each other on the path, the saddle between them wasn't located. They can differ in conformation or in bonding."], "states": {"about": "All of these are r²SCAN+rVV10's, unless a key names another method. An atom's number is its place in the cell, and a bonded neighbour is any atom within about 1.3 times the sum of the covalent radii, which at a saddle can be a mere contact. Energies count from the surface before the step, with any arriving gas far away. An imaginary wavenumber is from DFT's curvature along a direction that the optimiser's model gave, so its size is a lower limit. Bader's charges are left out where their basins were doubtful, and on a slab with covalent bonds between like atoms, where their signs can mislead. Löwdin's are on another scale, and are too positive by the electrons that their orbitals miss, as their mean shows. Atoms' moments are Hirshfeld's. A slab's gap and edges are those of the whole thin slab at its k-points, surface states and underside included, so they aren't the material's own. Those points omit Γ, so they can overstate even the slab's gap, and serve only to compare states. Where a molecule has no bound empty level, its LUMO is a state of its box. The dipole is the whole cell's, and is positive where its positive end is on top.", "in_order": [{"state": "the surface before the step", "is": "a minimum", "bonded_neighbours_Å": {"Ga4": "As10 2.40, As11 2.40, As6 2.47", "As6": "Ga4 2.47, As12 2.50, As14 2.51"}, "loewdin_charges_e": {"Ga4": 0.25, "As6": 0.02, "mean of all atoms": 0.03}, "gap_eV": {"r²SCAN+rVV10": 1.15, "HSE06-D3(BJ)": 1.59}, "band_edges_from_the_vacuum_eV": {"r²SCAN+rVV10": {"highest_filled": -4.95, "lowest_empty": -3.79}, "HSE06-D3(BJ)": {"highest_filled": -5.14, "lowest_empty": -3.54}}, "dipole_e_Å": -0.17}, {"state": "the arriving gas", "is": "a molecule of SbC₃H₉", "lengths_Å": {"Sb75–C76": 2.16}, "bonded_neighbours_Å": {"Sb75": "C84 2.16, C80 2.16, C76 2.16", "C76": "H79 1.09, H77 1.09, H78 1.09, Sb75 2.16"}, "loewdin_charges_e": {"Sb75": 0.75, "C76": -0.71, "mean of all atoms": 0.03}, "homo_lumo_gap_eV": {"r²SCAN+rVV10": 5.38, "HSE06-D3(BJ)": 5.57}}, {"state": "the path's start", "is": "a minimum", "energy_eV": -1.19, "lengths_Å": {"Sb75–Ga4": 2.71, "C76–As6": 4.93, "Sb75–C76": 2.14}, "bonded_neighbours_Å": {"Ga4": "As11 2.44, As10 2.44, As6 2.50, Sb75 2.71", "As6": "As12 2.50, As14 2.50, Ga4 2.50", "Sb75": "C84 2.13, C80 2.14, C76 2.14, Ga4 2.71", "C76": "H77 1.09, H78 1.09, H79 1.09, Sb75 2.14"}, "loewdin_charges_e": {"Ga4": -0.02, "As6": -0.02, "Sb75": 1.11, "C76": -0.71, "mean of all atoms": 0.03}, "gap_eV": {"r²SCAN+rVV10": 1.14, "HSE06-D3(BJ)": 1.58}, "dipole_e_Å": 0.61}, {"state": "the saddle", "is": "a saddle", "energy_eV": 1.03, "lengths_Å": {"Sb75–Ga4": 2.63, "C76–As6": 3.84, "Sb75–C76": 3.22}, "angles_deg": {"C76–Sb75–Ga4": 91, "Sb75–C76–As6": 74}, "imaginary_wavenumber_per_cm": 68, "bonded_neighbours_Å": {"Ga4": "As10 2.50, As11 2.50, As6 2.56, Sb75 2.63", "As6": "As14 2.48, As12 2.48, Ga4 2.56", "Sb75": "C80 2.18, C84 2.18, Ga4 2.63", "C76": "H78 1.08, H79 1.08, H77 1.08"}, "loewdin_charges_e": {"Ga4": -0.01, "As6": 0.0, "Sb75": 0.56, "C76": -0.48, "mean of all atoms": 0.03}, "moments_muB": {"cell": 0.02, "C76": 0.73}, "gap_eV": {"r²SCAN+rVV10": 0.03, "HSE06-D3(BJ)": 0.09}, "dipole_e_Å": -0.32}, {"state": "intermediate 1", "is": "a minimum", "energy_eV": 1.03, "lengths_Å": {"Sb75–Ga4": 2.63, "C76–As6": 3.73, "Sb75–C76": 3.58}}, {"state": "the path's end", "is": "a minimum", "energy_eV": -1.13, "lengths_Å": {"Sb75–Ga4": 2.62, "C76–As6": 1.96, "Sb75–C76": 4.47}, "bonded_neighbours_Å": {"Ga4": "As11 2.46, As10 2.46, As6 2.60, Sb75 2.62", "As6": "C76 1.96, As12 2.47, As14 2.47, Ga4 2.60", "Sb75": "C84 2.17, C80 2.18, Ga4 2.62", "C76": "H77 1.09, H78 1.09, H79 1.09, As6 1.96"}, "loewdin_charges_e": {"Ga4": -0.01, "As6": 0.41, "Sb75": 0.51, "C76": -0.61, "mean of all atoms": 0.03}, "gap_eV": {"r²SCAN+rVV10": 1.07, "HSE06-D3(BJ)": 1.53}, "dipole_e_Å": 0.09}]}, "structures": {"about": "Positions in Å of the reacting groups and the atoms that hold them, with the vacuum along +z. The slab is periodic in its plane, so two bonded atoms may be printed a cell apart. The minima and saddles are r²SCAN+rVV10's.", "the path's start": "Ga4 6.43 6.42 16.46; As6 8.18 8.18 16.79; As10 7.13 4.35 15.38; As11 4.34 7.12 15.42; As12 9.84 7.10 15.26; As14 7.10 9.83 15.27; Sb75 5.61 5.33 18.80; C76 5.94 6.22 20.72; H77 7.01 6.38 20.87; H78 5.43 7.18 20.76; H79 5.55 5.56 21.49; C80 6.39 3.37 19.12; H81 6.03 2.99 20.07; H82 6.04 2.72 18.31; H83 7.48 3.39 19.12; C84 3.52 4.93 18.89; H85 3.25 4.29 18.06; H86 3.29 4.44 19.84; H87 2.97 5.87 18.82", "the saddle": "Ga4 6.38 6.35 16.78; As6 8.17 8.17 16.75; As10 7.08 4.38 15.41; As11 4.38 7.08 15.47; As12 9.82 7.09 15.25; As14 7.09 9.82 15.25; Sb75 5.83 5.58 19.24; C76 8.66 6.73 20.27; H77 9.27 6.47 19.41; H78 8.29 7.74 20.37; H79 8.60 6.05 21.10; C80 7.07 3.79 19.12; H81 6.99 3.24 20.06; H82 6.72 3.16 18.30; H83 8.11 4.07 18.97; C84 4.01 4.53 18.64; H85 4.19 3.93 17.75; H86 3.70 3.88 19.46; H87 3.23 5.26 18.44", "the path's end": "Ga4 6.23 6.21 16.78; As6 8.05 8.05 16.48; As10 7.11 4.38 15.40; As11 4.37 7.11 15.44; As12 9.92 7.06 15.21; As14 7.06 9.91 15.21; Sb75 5.91 5.68 19.33; C76 8.83 8.83 18.10; H77 9.55 9.60 17.80; H78 8.03 9.27 18.69; H79 9.33 8.04 18.65; C80 7.40 4.08 19.27; H81 7.39 3.55 20.23; H82 7.15 3.39 18.47; H83 8.39 4.51 19.11; C84 4.24 4.37 18.88; H85 4.48 3.69 18.06; H86 4.00 3.79 19.78; H87 3.37 4.97 18.61"}, "notes_on_the_results": {"doubts": ["Another proposed path, which might be lower, came to nothing in DFT. The path has a hump, at which no saddle was found.", "In intermediate 1 the total moment doesn't fit the number of electrons, since levels are partly filled. That is no true spin state of one reacting site."]}, "run_times": ["relaxations with the learned potential PET-MAD and D3(BJ) (74 atoms): 33 s on 8 vCPUs (Intel Xeon).", "search for the step's paths with the learned potential PET-MAD and D3(BJ) (87 atoms): 2,418 s on 16 vCPUs (Intel Xeon).", "r²SCAN+rVV10 relaxation in our DFT code, with the learned potential PET-MAD choosing the steps, 6 runs (74 to 87 atoms): 62 to 253 s each on 16 vCPUs (AMD EPYC, Intel Xeon).", "r²SCAN+rVV10 single point in our DFT code, with a search for lower electronic states, 13 runs (74 to 87 atoms): 134 to 730 s each on 16 vCPUs (AMD EPYC, Intel Xeon).", "r²SCAN+rVV10 relaxation of a molecule in our DFT code, with the learned potential PET-MAD choosing the steps (13 atoms): 42 s on 8 vCPUs (AMD EPYC).", "r²SCAN+rVV10 single point of a molecule in our DFT code, with a search for lower electronic states (13 atoms): 45 s on 8 vCPUs (AMD EPYC).", "r²SCAN+rVV10 search for saddles and their ends in our DFT code, with the learned potential PET-MAD choosing the steps, 2 runs (87 atoms): 1,756 to 32,306 s each on 16 vCPUs (Intel Xeon).", "search for the lowest product with the learned potential PET-MAD and D3(BJ) (87 atoms): 273 s on 16 vCPUs (Intel Xeon).", "rev-vdW-DF2 single point in our DFT code, with a search for lower electronic states, 2 runs (74 to 87 atoms): 117 to 200 s each on 16 vCPUs (AMD EPYC).", "RPBE single point in our DFT code, with a search for lower electronic states, 2 runs (74 to 87 atoms): 120 to 122 s each on 16 vCPUs (AMD EPYC).", "HSE06-D3(BJ) single point in our DFT code, with a search for lower electronic states (87 atoms): 28 s on one H100.", "rev-vdW-DF2 single point of a molecule in our DFT code, with a search for lower electronic states (13 atoms): 38 s on 8 vCPUs (Intel Xeon).", "RPBE single point of a molecule in our DFT code, with a search for lower electronic states (13 atoms): 15 s on 8 vCPUs (Intel Xeon).", "HSE06-D3(BJ) single point of a molecule in our DFT code, with a search for lower electronic states (13 atoms): 32 s on 8 vCPUs (Intel Xeon).", "HSE06-D3(BJ) single point in our DFT code, with a search for lower electronic states (74 atoms): 1,035 s on 16 vCPUs (Intel Xeon).", "rev-vdW-DF2 single points on 3 structures in our DFT code, with a search for lower electronic states (87 atoms): 932 s on 16 vCPUs (Intel Xeon 6975P-C).", "RPBE single points on 3 structures in our DFT code, with a search for lower electronic states (87 atoms): 485 s on 16 vCPUs (AMD EPYC).", "HSE06-D3(BJ) single points on 3 structures in our DFT code, with a search for lower electronic states (87 atoms): 91 s on one H100.", "r²SCAN+rVV10 force constants by finite differences in our DFT code, 4 runs (74 to 87 atoms): 551 to 13,769 s each on 16 vCPUs (AMD EPYC, Intel Xeon, Intel Xeon 6975P-C).", "r²SCAN+rVV10 force constants by finite differences in our DFT code (13 atoms): 447 s on 8 vCPUs (AMD EPYC 9755)."]}